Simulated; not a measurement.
{"formula": "AgHf2(PO4)3", "space_group": "R-3c", "property": "Bader charges", "method": {"name": "r²SCAN, with Bader's analysis of the density", "program": "our DFT code", "known_error": "In our tests on over 100 crystals, our DFT code's and VASP's mean charges of an element differed by 0.01 e in the median, and by about 0.3 e at most, in perchlorates, where our DFT code's match a calculation with all the electrons."}, "notes": ["A Bader charge is not an oxidation state: in a salt it's usually smaller, and in an alloy it also counts how the atoms share the space.", "Our own script averages the atoms' charges, and gives any maximum of the density on a bond between two like atoms of a non-metal or metalloid to those atoms.", "The values leave out spin–orbit coupling.", "The remaining notes are on the crystal's structure and ground state.", "r²SCAN puts Cu's and Ag's filled d levels too high, so such a compound's gap is typically 0.8 to 1.5 eV too narrow, and can close."], "values": {"mean_charges_e": {"Ag": 0.77, "Hf": 2.86, "P": 3.92, "O": -1.52}, "mean_basin_volumes_Å3": {"Ag": 22.6, "Hf": 9.8, "P": 2.8, "O": 16.5}}, "structure": {"cell": {"a": 8.83, "c": 22.731}, "sites": [["Ag", "6b", 0, 0, 0], ["Hf", "12c", 0, 0, 0.1451], ["P", "18e", 0.2895, 0, 0.25], ["O", "36f", 0.0177, 0.2, 0.195], ["O", "36f", 0.0247, 0.195, 0.9121]], "relaxed_in": "r²SCAN", "starting_structure": "a calculated one from the Materials Cloud three-dimensional crystals database, as copied in the data set Massive Atomic Diversity"}, "ground_state": {"method": "r²SCAN", "program": "our DFT code", "energy_above_hull_meV_per_atom": 0, "magnetic_order": "none"}, "notes_on_the_results": {"notes": ["The basins leave out 3% of the cell, where the density is under 0.001 electrons per bohr³."]}, "run_times": {"this_property": ["Our DFT code, r²SCAN single point with Bader charges (36 atoms, 108 k-points): 24 s on 16 vCPUs (AMD EPYC)."]}}